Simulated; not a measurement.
{"formula": "Ca4TiN4", "space_group": "P-1", "property": "point defect", "of": {"defect": "Ti on Ca's site", "site": ["Ca", "2i", 0.2611, 0.7703, 0.5189]}, "method": {"name": "r²SCAN supercell at one k-point, searched from several starting structures in PBEsol, relaxed in VASP, given its energies by single points in our DFT code, corrected for its size, and set against HSE06's band edges", "program": "VASP 6.6.1 for the supercells' structures, with our DFT code for their energies, our DFT code for the band edges and the permittivity, and pydefect 0.10.1 for the correction", "known_error": "This sort of defect wasn't checked systematically, but donors' levels deeper than 0.1 eV were 0.4 eV from measured ones on average, and anion vacancies' 0.6 eV; formation energies were 0.5 eV off for Schottky and Frenkel pairs, nearly all in halides, and a like calculation of neutral oxygen vacancies was 0.8 eV off. All those tests but the oxygen vacancies' had VASP's energies for the supercells, and not our DFT code's. The cells weren't relaxed again in our DFT code, which would usually change the energies only slightly. A capture's relaxation and emission peak are more sensitive to that."}, "notes": ["Where Ti has a partly filled d or f shell, its levels are less sure, since r²SCAN misplaces such a shell.", "Each charge's spin was chosen at a k-point that splits degenerate levels, and in PBEsol unless another came close there, so a higher one may be the true one. Only the nearest neighbours are listed, so longer bonds may be left out. HSE06 often makes so wide a gap too narrow, by a few tenths of an eV or, in the widest, by over 2 eV, so levels may lie further from one edge or both than is given, and one just inside the true gap may be missed. The edges' error also passes into the formation energies of charged states, and of those with a shallow or localised carrier.", "The remaining notes are on the crystal's structure and ground state.", "The gap in r²SCAN is typically 20 to 30% too narrow, by our tests."], "caution": "Some of these results are doubtful; see the notes after them.", "structure": {"cell": {"a": 5.972, "b": 6.009, "c": 8.957, "alpha": 71.69, "beta": 79.55, "gamma": 67.97}, "sites": [["Ca", "2i", 0.2287, 0.4204, 0.3231], ["Ca", "2i", 0.2358, 0.9543, 0.1063], ["Ca", "2i", 0.2611, 0.7703, 0.5189], ["Ca", "2i", 0.2706, 0.5191, 0.9274], ["Ti", "2i", 0.284, 0.1523, 0.7435], ["N", "2i", 0.0294, 0.2916, 0.8898], ["N", "2i", 0.1186, 0.1674, 0.5718], ["N", "2i", 0.482, 0.3649, 0.696], ["N", "2i", 0.487, 0.824, 0.8639]], "relaxed_in": "r²SCAN", "starting_structure": "a measured one from the Crystallography Open Database"}, "values": {"host_band_gap_eV": 2.48, "stable_charges": [2, 1, 0], "further_charges_may_be_stable": true, "transition_levels": [{"charges": "+2/+1", "above_valence_band_eV": 1.93, "below_conduction_band_eV": 0.55, "kind": "electron localised at the defect"}, {"charges": "+1/0", "above_valence_band_eV": null, "below_conduction_band_eV": null}], "formation_energy_with_fermi_level_at_valence_band_top_eV": {"+2": -3.14, "+1": -1.21, "0": null}, "formation_energy_with_fermi_level_in_mid_gap_eV": -0.66, "growth_for_these_energies": {"favours_the_defect": "most", "chemical_potentials_from_elements_at_0_K_eV": {"Ti": -1.11, "Ca": 0.0}, "in_equilibrium_with": ["elemental Ca", "solid TiN from the Materials Project"]}, "opposite_growth": {"chemical_potentials_from_elements_at_0_K_eV": {"Ti": -4.47, "Ca": -0.9}, "in_equilibrium_with": ["N₂ gas at 1000 K and 1 bar", "solid Ca₃N₂ from the Materials Project"], "adds_to_formation_energy_eV": 2.46}, "unpaired_electrons": {"+2": 0, "+1": 1}, "capture_of_a_carrier": {"charge_before": 1, "captures": "hole", "zero_phonon_line_eV": 1.93, "relaxation_energy_eV": 0.56, "mean_phonon_energy_meV": 56, "huang_rhys_factor": 9.9, "classical_barrier_to_nonradiative_capture_eV": 0.85, "emission_peak_if_radiative_eV": 1.38, "emission_width_at_300_K_eV": 0.47}}, "ground_state": {"method": "r²SCAN", "program": "our DFT code", "energy_above_hull_meV_per_atom": 0, "magnetic_order": "none"}, "notes_on_the_results": {"notes": ["Charges from +2 to 0 were calculated, in a supercell of 54 atoms whose images lie 9.8 Å apart. There, at one mean-value k-point, away from Γ, VASP relaxed twelve defect structures with PBEsol, and then, with r²SCAN, the best at each charge that the defect held. A relaxation stops, often at its first step in the second functional, once it is predicted to gain under 4 meV more in the first or 8 meV in the second, and that gain is counted. One that runs out of steps may have up to 50 meV left. The size correction (after Kumagai and Oba) uses a static permittivity of 14.0 to 18.1 by axis. Of three sites it is on the one that is lowest at a charge of +2, by 0.15 and 0.54 eV in PBEsol. Its other charges were started only there, and on another site its levels may differ. Of the four sites that Ca has, only three were calculated.", "Aligned by the mean electrostatic potential, HSE06's valence-band top lies 0.46 eV below r²SCAN's, and its conduction-band bottom 0.10 eV above r²SCAN's, whose gap is 1.93 eV with the supercell's settings. Unless it is said below, a deep level stays put while those edges move, so its depth changes by that edge's shift.", "The formation energies and levels are from single points in our DFT code with r²SCAN, at the same k-point, on the structures that VASP relaxed: the perfect cell's and the defect's at charges of +2, +1 and 0, and also as the trapped electron distorts it. The elements' energies are our DFT code's too, as the chemical potentials are. The structures, the spins, the orbitals that decide which states count, the band masses and the relaxation that follows a capture are VASP's. So are r²SCAN's own gap and band edges above.", "At the level (+2/+1) the electron is localised on a single Ti (one with 4 N neighbours). Its energy is taken from the orbital that it fills, in the distorted cell with that orbital empty, since r²SCAN would spread it out, and moves with the conduction-band bottom from r²SCAN to HSE06. The level (+1/0) isn't given: a further electron may well be held like the one before it, but this method can't show how deeply. It isn't known whether the defect can turn negative.", "At a charge of +2, it has 4 N at 1.95 to 2.03 Å, where Ca had 4 N at 2.38 to 2.47 Å, and one N atom has moved 0.7 Å towards the defect's site. At a charge of +1 the defect has the localised electron. 62% of its orbital is on one Ti. The Ti's 4 bonds to N, of 1.95 to 2.03 Å, change by between −0.01 and +0.19 Å.", "At a charge of +1 the defect can capture a hole from the valence-band top, which frees 1.93 eV. The atoms then move, by 1.4 amu^½ Å in mass-weighted distance, and give 0.56 eV to phonons, so the emission peaks at 1.38 eV. Of that relaxation, 0.21 eV is the correction for the cell's size, mostly for the ions' polarisation beyond it. The motion and its forces are only those within the cell. By the forces that set off that motion, the phonons' mean energy is 56 meV, and so the Huang–Rhys factor is 9.9. That makes the band 0.42 eV wide at half its height in the cold, and 0.47 eV at 300 K. The two states' parabolas cross 0.85 eV up, which is the classical barrier to capture without light. Any error in HSE06's gap passes into these energies. Stiff modes rule the phonons' mean energy, so the Huang–Rhys factor is a lower bound. This isn't the light of a transition within Ti's own d or f shells, which wasn't calculated. In our tests in GaN, this method's emission peaks were 0.15 to 0.9 eV too low.", "These further numbers aren't settled. A state at a charge of 0 isn't counted, since this method can't put a further, loosely held electron on the same footing as the trapped first one. If it is counted, then by r²SCAN's own states, at +2, +1 and 0, without the trapped one, (+1/0) lies 0.39 eV inside the conduction band. A carrier in a wide orbital is counted from its band edge there, and moves with it from r²SCAN to HSE06. The energy of so spread an electron depends on the cell. At its one k-point, the perfect crystal's lowest empty level lies 0.47 eV above the conduction-band bottom.", "These numbers aren't settled, and are only for information. With the Fermi level at the valence-band top, the formation energy came out at 1.24 eV or less at a charge of 0. A bound isn't a run's energy, but that of the next charge with a weakly bound carrier added.", "N₂ is taken as no richer than at 1000 K and 1 bar, and all else is at 0 K. With the Fermi level less than 1.57 eV above the valence-band top its energy is below zero, so it would form until it had pushed the Fermi level back."]}, "run_times": {"this_property": ["Our DFT code, r²SCAN single point, 6 runs: from 10 s (18 atoms, 32 k-points) to 49 s (54 atoms, 1 k-point, spin-polarised, charged cell) on 4 vCPUs, summing to 2.5 min.", "Our DFT code, HSE06 single point (18 atoms, 32 k-points): 2.0 min on 16 vCPUs (AMD EPYC).", "Our DFT code, r²SCAN single point with band energies (18 atoms, 75 k-points, bands at 4 k-points): 7 s on 16 vCPUs (AMD EPYC).", "Our DFT code, r²SCAN single point with band energies (18 atoms, 75 k-points, bands at 13 k-points): 69 s on 4 vCPUs (Intel Xeon).", "Our DFT code, r²SCAN DFPT Γ-point phonons, permittivity and Born charges with their ground state (18 atoms, 60 k-points, further k-points of its own for the field's response): 84 s on 16 vCPUs (AMD EPYC).", "pydefect, finite-size charge corrections, 15 runs: 1 to 3 s each on 4 vCPUs, summing to 36 s.", "Its runs, timed or not, include those on the perfect crystal, and any on an element, but not those behind its hull of competing phases."]}}